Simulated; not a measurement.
{"formula": "Sr3PtP2", "space_group": "Pnma", "property": "relaxed structure and formation energy", "method": {"name": "r²SCAN+rVV10", "program": "our DFT code"}, "notes": ["A learned potential took the relaxation's first steps, and DFT finished it. No distortion of lower symmetry was looked for, except any that an order of spins or orbitals brings, so the crystal may be unstable against one.", "The values with spin–orbit coupling rest on a further run, with no atom moved. All the others leave it out. In our tests on six compounds, our DFT code and VASP differed by 0.01 eV per atom on average in the coupling's effect on the formation energy.", "The hull is built from a list of measured and predicted phases of these elements, in the same method. Most of those were relaxed by a learned potential and then loosely by DFT, which in a few left the potential's cell as it was.", "In our tests the cohesive energies of 22 transition metals missed by 0.4 eV per atom on average, and a compound carries its elements' errors in proportion.", "A label such as Sr1 counts that element's sites, in the structure's order.", "The formation energy is relative to fcc Sr (ferromagnetic in r²SCAN+rVV10, unlike the real metal; the moments lower that metal by about 8 meV per Sr atom), fcc Pt and black P (measured enthalpies usually start from red P or else from white P, which lies higher).", "Our list of phases has no other structure of this formula, so none was compared."], "caution": "Some of these results are doubtful; see the notes after them.", "structure": {"cell": {"a": 11.854, "b": 4.376, "c": 12.034}, "sites": [["Sr", "4c", 0.0583, 0.25, 0.1196], ["Sr", "4c", 0.2083, 0.25, 0.8056], ["Sr", "4c", 0.3785, 0.25, 0.0505], ["Pt", "4c", 0.1203, 0.25, 0.3592], ["P", "4c", 0.3047, 0.25, 0.4848], ["P", "4c", 0.4718, 0.25, 0.813]], "relaxed_in": "r²SCAN+rVV10", "before_relaxation": {"source": "a guess, made by putting other elements into a known structure and scaling its cell", "space_group": "Pnma", "cell": {"a": 11.953, "b": 4.416, "c": 12.083}, "sites": [["Sr", "4c", 0.0576, 0.25, 0.1235], ["Sr", "4c", 0.2082, 0.25, 0.8092], ["Sr", "4c", 0.3801, 0.25, 0.0527], ["Pt", "4c", 0.1268, 0.25, 0.3653], ["P", "4c", 0.3065, 0.25, 0.4872], ["P", "4c", 0.4751, 0.25, 0.8131]]}}, "values": {"formation_energy_eV_per_atom": -1.156, "energy_above_hull_meV_per_atom": 65, "cohesive_energy_eV_per_atom": 4.33, "band_gap_eV": 0.21, "gap_is_direct": false, "least_direct_gap_eV": 0.25, "density_g_per_cm3": 5.53, "volume_Å3_per_atom": 26.01, "magnetic_order": "none", "formation_energy_with_spin_orbit_eV_per_atom": -1.143, "band_gap_with_spin_orbit_eV": 0.24, "least_direct_gap_with_spin_orbit_eV": 0.29, "dimensions_of_bonding": 3, "is_polar": false, "nearest_neighbours_Å": {"Pt–P": 2.51, "Sr–Pt": 2.98, "Sr–P": 3.06}, "neighbours": {"Sr1": "1 Pt at 2.98 Å, 5 P (2 at 3.17, 2 at 3.21 and 1 at 3.26 Å) and 5 Sr (2 at 3.87, 1 at 3.89 and 2 at 3.95 Å)", "Sr2": "2 Pt at 3.05 Å, 4 P (2 at 3.08, 1 at 3.12 and 1 at 3.15 Å) and 5 Sr (1 at 3.57, 2 at 3.91 and 2 at 3.95 Å)", "Sr3": "5 P (1 at 3.06, 2 at 3.18 and 2 at 3.26 Å), 3 Pt (1 at 3.07 and 2 at 3.18 Å) and 6 Sr at 3.57 to 3.91 Å", "Pt": "3 P (2 at 2.51 and 1 at 2.66 Å) and 6 Sr at 2.98 to 3.18 Å", "P1": "1 Pt at 2.66 Å and 7 Sr at 3.08 to 3.26 Å", "P2": "2 Pt at 2.51 Å (122° apart) and 7 Sr at 3.06 to 3.26 Å"}, "lowest_mixture_of_other_formulas": [{"formula": "Sr3P2", "space_group": "I-42d", "share_of_atoms": 0.625, "formation_energy_eV_per_atom": -1.271, "structure_is_from": "the Materials Project"}, {"formula": "SrPtP", "space_group": "P2_13", "share_of_atoms": 0.25, "formation_energy_eV_per_atom": -1.246, "structure_is_by_analogy": true}, {"formula": "SrPt2", "space_group": "Fd-3m", "share_of_atoms": 0.125, "formation_energy_eV_per_atom": -0.928, "structure_is_from": "the Materials Project"}], "energy_above_that_mixture_meV_per_atom": 65}, "notes_on_the_results": {"notes": ["With a gap as narrow as this crystal's, r²SCAN+rVV10 can put the wrong valley lowest, as it does in Ge.", "Through its 5 P, Sr1 shares edges with 9 Sr and 1 Pt, and corners with 12 Sr (Sr–P–Sr 82 to 152°) and 5 Pt. Through its 4 P, Sr2 shares a face with 1 Sr, edges with 3 Sr and 2 Pt, and corners with 15 Sr (Sr–P–Sr 75 to 151°) and 2 Pt. Through its 5 P, Sr3 shares a face with 1 Sr, edges with 6 Sr and 3 Pt, and corners with 15 Sr (Sr–P–Sr 75 to 152°) and 2 Pt. Through its 3 P, Pt shares edges with 6 Sr, and corners with 9 Sr and 2 Pt (Pt–P–Pt 122°).", "No moments survive from a start with parallel spins.", "The band gap is indirect, from a point near k = (0, 0, 0.42) to Γ. At their nearest, the two edges' k-points lie 0.22 Å⁻¹ apart. The least direct gap lies at a point near k = (0, 0, 0.08). Here k is in the reciprocal axes of the conventional cell.", "Spin–orbit coupling changes the gap by at most a third, and on average narrows the direct gaps by under a third of the least one, so the bands are taken not to be inverted by it.", "In r²SCAN+rVV10, a gap as narrow as this crystal's is often half the real one, or less."], "on_the_method": {"known_error": "On compounds with a large volume per atom in our tests, it missed measured formation enthalpies by 0.06 eV per atom and volumes by 1.7% on average. Its competing phases and elements may have used any of our builds. Put on one zero, their energies agreed within 0.13 meV per atom in nine of ten, but about one magnetic run in fifty ended in another state."}}, "run_times": {"relaxation_and_ground_state": ["The learned potential PET-MAD, first guess at the structure, which DFT may not use (24 atoms): 14 s on 4 vCPUs (Intel Xeon).", "Our DFT code, r²SCAN+rVV10 single point, 4 runs (24 atoms): from 14 s (20 k-points, spin-polarised, light settings) to 25 s (96 k-points) on 16 vCPUs (Intel Xeon), summing to 82 s.", "Our DFT code, r²SCAN+rVV10 single point, 2 runs (24 atoms, 20 k-points): 18 s (light settings) and 22 s on 4 vCPUs (Intel Xeon).", "Our DFT code, r²SCAN+rVV10 relaxation (24 atoms, 32 k-points, 6 steps): 24 s on 16 vCPUs (Intel Xeon).", "Our DFT code, r²SCAN+rVV10 single point with band energies, 3 runs (24 atoms, 40 k-points): from 17 s (bands at 9 k-points) to 38 s (bands at 49 k-points) on 16 vCPUs (Intel Xeon), summing to 76 s.", "Our DFT code, r²SCAN+rVV10+SOC single point with band energies, 2 runs (24 atoms, 20 k-points): 47 s (bands at 15 k-points) and 47 s (with a search for the band edges over many further k-points) on 16 vCPUs (Intel Xeon).", "Together these used 77 vCPU-minutes."]}}